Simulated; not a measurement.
{"formula": "Hf3FeAl3Ge2", "space_group": "P-62m", "property": "relaxed structure and formation energy", "method": {"name": "r²SCAN", "program": "dft", "known_error": "On magnetic metals in our tests, it missed measured formation enthalpies by 0.08 eV per atom and volumes by 2% on average. Its competing phases and elements may have used any of our builds. Put on one zero, their energies agreed within 0.13 meV per atom in nine of ten, but about one magnetic run in fifty ended in another state."}, "notes": ["A learned potential took the relaxation's first steps, and DFT finished it. No distortion of lower symmetry was looked for, except any that an order of spins or orbitals brings, so the crystal may be unstable against one.", "The values with spin–orbit coupling rest on a further run, with no atom moved and the spins started along c. All the others leave it out.", "The hull is built from a list of measured and predicted phases of these elements, in the same method. Most of those were relaxed by a learned potential and then loosely by DFT, which in a few left the potential's cell as it was.", "In our tests the cohesive energies of 22 transition metals missed by 0.4 eV per atom on average, and a compound carries its elements' errors in proportion.", "The states at the Fermi level are averaged over about 0.1 eV.", "Our list of phases has no other structure of this formula, so none was compared.", "r²SCAN puts the magnetic metals Cr, Fe and Co too low in energy beside many of their compounds, so one that has been made can seem unstable, most of all where that element is among its competing phases. In our tests, the formation energies of CoSb, Co₂P, Zr₂Co, HfCo₂, FeGe, FeSi and Cr₃Si lay about 0.1 to 0.2 eV per atom above measured ones, but those of Pt's alloys with Cr or Fe (CrPt₃, FePt, FePt₃ and Fe₃Pt) lay about as far below.", "r²SCAN can give a metal moments that are too large, or that the real one lacks, and can choose the wrong order."], "caution": "Some of these results are doubtful; see the notes after them.", "values": {"formation_energy_eV_per_atom": -0.525, "energy_above_hull_meV_per_atom": 38, "cohesive_energy_eV_per_atom": 5.22, "band_gap_eV": 0.0, "states_at_fermi_level_per_eV_per_atom": 0.53, "unenhanced_sommerfeld_coefficient_mJ_per_K2_per_mol_of_atoms": 1.24, "density_g_per_cm3": 9.13, "volume_Å3_per_atom": 16.51, "magnetic_order": "antiferromagnetic", "kind_of_order_is_decided_in_this_method": false, "net_moment_μB_per_formula_unit": 0.0, "formation_energy_with_spin_orbit_eV_per_atom": -0.527, "band_gap_with_spin_orbit_eV": 0.0, "states_at_fermi_level_with_spin_orbit_per_eV_per_atom": 0.52, "dimensions_of_bonding": 3, "is_polar": false, "nearest_neighbours_Å": {"Fe–Al": 2.49, "Hf–Fe": 2.6, "Al–Ge": 2.61}, "neighbours": {"Hf": "1 Fe at 2.60 Å, 4 Ge at 2.83 Å, 6 Al (4 at 3.00 and 2 at 3.16 Å) and 4 Hf at 3.53 Å", "Fe": "6 Al at 2.49 Å and 3 Hf at 2.60 Å", "Al": "2 Fe at 2.49 Å, 2 Ge at 2.61 Å, 2 Al at 2.67 Å and 6 Hf (4 at 3.00 and 2 at 3.16 Å)", "Ge": "3 Al at 2.61 Å and 6 Hf at 2.83 Å"}, "shortest_distances_of_other_pairs_Å": {"Ge–Ge": 3.82, "Fe–Fe": 3.91}, "lowest_mixture_of_other_formulas": [{"formula": "Hf5Ge4", "space_group": "Pnma", "share_of_atoms": 0.47, "formation_energy_eV_per_atom": -0.763, "structure_is_from": "the Materials Project"}, {"formula": "HfFe4Al8", "space_group": "I4/mmm", "share_of_atoms": 0.361, "formation_energy_eV_per_atom": -0.354, "structure_is_from": "the Materials Project"}, {"formula": "HfAl3", "space_group": "I4/mmm", "share_of_atoms": 0.142, "formation_energy_eV_per_atom": -0.439, "structure_is_from": "the Materials Project"}, {"formula": "Hf2AlGe3", "space_group": "Amm2", "share_of_atoms": 0.027, "formation_energy_eV_per_atom": -0.515, "structure_is_by_analogy": true}], "energy_above_that_mixture_meV_per_atom": 38}, "structure": {"cell": {"a": 6.621, "c": 3.914}, "sites": [["Hf", "3f", 0.3933, 0, 0], ["Fe", "1a", 0, 0, 0], ["Al", "3g", 0.7675, 0, 0.5], ["Ge", "2d", "1/3", "2/3", 0.5]], "relaxed_in": "r²SCAN", "before_relaxation": {"source": "a calculated one from the Alexandria database", "space_group": "P-62m", "cell": {"a": 6.658, "c": 3.929}, "sites": [["Hf", "3f", 0.3918, 0, 0], ["Fe", "1a", 0, 0, 0], ["Al", "3g", 0.7676, 0, 0.5], ["Ge", "2d", "1/3", "2/3", 0.5]]}}, "notes_on_the_results": {"notes": ["The formation energy is relative to hcp Hf, ferromagnetic bcc Fe, fcc Al and diamond Ge.", "The magnetic order is undecided, since the lowest states are too close to rank with confidence."]}, "run_times": {"relaxation_and_ground_state": ["The learned potential PET-OMat, first guess at the structure, which DFT may not use (9 atoms): 9 s on 4 vCPUs (AMD EPYC).", "r²SCAN single point, 8 runs (9 atoms): from 14 s (360 k-points, light settings) to 81 s (832 k-points, spin-polarised) on 4 vCPUs (AMD EPYC), summing to 5.2 min.", "r²SCAN single point, 12 runs (spin-polarised): from 18 s (18 atoms, 180 k-points, light settings) to 87 s (18 atoms, 512 k-points) on 16 vCPUs (AMD EPYC), summing to 8.2 min.", "r²SCAN relaxation, 5 runs (spin-polarised): from 20 s (9 atoms, 360 k-points, 4 steps) to 62 s (18 atoms, 112 k-points, 7 steps) on 16 vCPUs (AMD EPYC), summing to 3.5 min.", "r²SCAN relaxation (9 atoms, 360 k-points, 5 steps): 33 s on 4 vCPUs (AMD EPYC).", "r²SCAN single point with band energies (36 atoms, 256 k-points, bands at 60 k-points, spin-polarised): 3.2 min on 16 vCPUs (AMD EPYC).", "r²SCAN single point with density of states (36 atoms, 50 k-points, 400-point k-mesh for the density of states, spin-polarised): 84 s on 16 vCPUs (AMD EPYC).", "r²SCAN+SOC single point with density of states (36 atoms, 50 k-points, 400-point k-mesh for the density of states): 3.7 min on 16 vCPUs (AMD EPYC).", "Together these used 5.8 vCPU-hours."]}}